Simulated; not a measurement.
{"formula": "Na2YPuO6", "space_group": "R3", "property": "magnetic ground state among collinear orders", "method": {"name": "r²SCAN", "program": "dft", "known_error": "On compounds of Ce, Yb and the actinides in our tests, it told rightly whether a magnet has a net moment or is an antiferromagnet in 29 of 41, and gave moments to 30 of 43 that have no magnetic order."}, "notes": ["The moments are spins alone, and a site's is that within a sphere whose radius is about 0.4 of its atom's shortest bond.", "A label such as O1 counts that element's sites, in the structure's order.", "The values with spin–orbit coupling rest on a further run, with no atom moved and the spins started along c. All the others leave it out. A small change in an actinide's spin doesn't show that the coupling matters little.", "A partly filled 5f shell has several states in r²SCAN, and a calculation can end in one that is up to 0.1 eV per atom above the lowest, with another gap and another ranking of the magnetic orders.", "The moments on plutonium are the spins alone, without the orbital moment, which opposes the spin and is usually as large or larger. The real moments on plutonium, and their order, may be quite different, or they may vanish.", "r²SCAN puts the filled 5f levels of plutonium too high and the empty ones too low, so the real gap may be much wider than r²SCAN's, as it was by 1.5 to 2 eV in our tests of three dioxides.", "With spin–orbit coupling a gap in r²SCAN is usually too narrow, so it needn't be nearer the real one than the gap without."], "caution": "Some of these results are doubtful; see the notes after them.", "structure": {"cell": {"a": 5.742, "c": 14.467}, "sites": [["Na", "3a", 0, 0, 0], ["Na", "3a", 0, 0, 0.4989], ["Y", "3a", 0, 0, 0.2314], ["Pu", "3a", 0, 0, 0.7287], ["O", "9b", 0.0165, 0.4138, 0.4718], ["O", "9b", 0.0842, 0.7221, 0.3137]], "relaxed_in": "r²SCAN", "starting_structure": "a calculated one from the Alexandria database"}, "values": {"magnetic_order": "antiferromagnetic", "kind_of_order_is_decided_in_this_method": true, "net_moment_μB_per_formula_unit": 0.0, "site_moments_μB": {"Pu": [1.17, -1.17], "O1": [0.06, -0.06], "O2": [0.06, -0.06]}, "with_spin_orbit": {"sizes_of_spin_moments_μB": {"Pu": 1.08}}, "without_it_on_the_same_k_points": {"sizes_of_spin_moments_μB": {"Pu": 1.17}}, "list_of_orders": [{"order": "the ground state's order (spins opposed in none of the Pu–Pu pairs at 5.74 Å and all at 5.85 Å)", "energy_meV_per_magnetic_atom": -1.4}, {"order": "spins opposed in 2/3 of the Pu–Pu pairs at 5.74 Å and 1/3 at 5.85 Å", "energy_meV_per_magnetic_atom": -1.4}, {"order": "parallel spins", "energy_meV_per_magnetic_atom": 0}, {"order": "spins opposed in 2/3 of the Pu–Pu pairs at 5.74 Å and 2/3 at 5.85 Å", "energy_meV_per_magnetic_atom": 0.3}]}, "ground_state": {"method": "r²SCAN", "program": "dft", "energy_above_hull_meV_per_atom": 33}, "notes_on_the_results": {"notes": ["By their coarse meshes of k-points, the list's energies can be several meV off.", "Spins are parallel out to 5.74 Å, and opposed in all of the Pu–Pu pairs at 5.85 Å and in all at 8.20 Å. The spins form alternating (001) layers, 4.8 Å apart.", "This is the lowest state found from five collinear starts. The list's distances and energies, per Pu, are from rougher runs with fewer k-points, on the structure relaxed from parallel spins. With the full k-points, and relaxed only where that promised a gain, this state lies 1.4 meV per Pu below parallel spins. Relaxing this order promised next to no gain, so its structure is the one to which the parallel start relaxed. The list leaves out the state without moments, which lies at +699."]}}